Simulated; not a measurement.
{"formula": "Al2O3", "space_group": "C2/m", "property": "lattice thermal conductivity", "of": {"temperature_K": 600}, "method": {"name": "the phonons' Boltzmann equation with three-phonon, four-phonon and isotope scattering, and wave-like tunnelling between branches, on forces from r²SCAN", "program": "The DFT code, phono3py 4.13 and FourPhonon 1.3, with our own scripts for the force constants", "known_error": "In our test of r²SCAN near 300 K on 7 crystals with such strongly damped phonons, it was typically a factor of 1.4 from the measured value, and mostly too low."}, "notes": ["The conductivity is a mean over directions, for the perfect lattice as it is at 0 K, whether or not that survives to this temperature.", "The force constants were fitted to the forces in 142 randomly displaced supercells, with Born charges found by perturbation theory with r²SCAN.", "The strongest bonds set the cubic forces' share, which says little of a loosely held atom.", "The carriers' medians are weighted by the heat that each mode carries, and that of the free path needn't be the product of the other two. These medians follow whichever modes still carry the heat, so more scattering can raise them.", "Branches are counted from the lowest at each wavevector.", "The phonons' mesh has 910 wavevectors, and a listed mode's share of the heat is that of all its equivalent wavevectors together. The modes nearest Γ also stand for the longer waves that the mesh misses, so their shares, and those of the lowest frequencies, depend on the mesh. The four-phonon rates are sampled at random, so the lifetime and share of a mode that is scattered mostly that way can be far off.", "Tunnelling between branches is in the conductivity, and is left out of the shares of the heat and of the medians.", "An element's sites are numbered in the order in which the structure lists them.", "Wavevectors q are in the reciprocal axes of the conventional cell.", "The remaining notes are on the crystal's structure and ground state.", "A crystal with this formula and space group has been made, but this one began from another, predicted structure, and needn't have the same arrangement of atoms.", "The gap in r²SCAN is typically 20 to 30% too narrow, by our tests."], "caution": "Some of these results are doubtful; see the notes after them.", "structure": {"cell": {"a": 9.738, "b": 3.261, "c": 7.147, "beta": 104.64}, "sites": [["Al", "4i", 0.115, 0, 0.4313], ["Al", "4i", 0.238, 0, 0.8433], ["O", "4i", 0.0734, 0, 0.6664], ["O", "4i", 0.1923, 0, 0.0869], ["O", "4i", 0.3242, 0, 0.6234]], "relaxed_in": "r²SCAN", "starting_structure": "a calculated one from the Alexandria database"}, "values": {"conductivity_W_per_m_K": 7.1, "conductivity_by_axis_W_per_m_K": {"a": 5.5, "b": 7.8, "c": 8.0}, "isotopically_pure_conductivity_W_per_m_K": 7.1, "conductivity_in_100_nm_grains_W_per_m_K": 5.5, "conductivity_by_axis_within_one_100_nm_grain_W_per_m_K": {"a": 4.2, "b": 6.5, "c": 5.7}, "frequency_below_which_heat_is_carried_in_100_nm_grains_cm-1": {"50%": 150, "90%": 552}, "percent_of_heat_by_the_lowest_three_branches_in_100_nm_grains": 56, "lattice_thermal_diffusivity_mm2_per_s": 2.1, "isochoric_heat_capacity_MJ_per_m3_K": 3.31, "heat_carriers": {"median_free_path_nm": 12, "median_speed_km_per_s": 4.8, "median_lifetime_ps": 2.5, "percent_of_heat_capacity_that_carries_half_the_heat": 0.84}, "frequency_below_which_heat_is_carried_cm-1": {"50%": 109, "90%": 478}, "percent_of_heat_by_frequency_cm-1": {"0 to 100": 48, "100 to 200": 23, "200 to 300": 10, "300 to 400": 5, "400 to 500": 6, "500 to 600": 4, "600 to 700": 3, "over 700": 3}, "percent_of_heat_by_branch": {"1": 18, "2": 34, "3": 16, "4": 3, "5": 3, "6": 2, "7 to 30": 24}, "modes_that_carry_the_most_heat": [{"branch": 2, "at": "q = (0, 0, 1/7)", "equivalent_wavevectors": 2, "frequency_cm-1": 43, "speed_km_per_s": 6.3, "lifetime_ps": 56, "percent_of_heat": 5.2}, {"branch": 1, "at": "q = (1/5, 0, 0)", "equivalent_wavevectors": 2, "frequency_cm-1": 29, "speed_km_per_s": 4.1, "lifetime_ps": 87, "percent_of_heat": 3.5}, {"branch": 2, "at": "q = (1/5, 0, −1/7)", "equivalent_wavevectors": 2, "frequency_cm-1": 50, "speed_km_per_s": 6.1, "lifetime_ps": 39, "percent_of_heat": 3.4}, {"branch": 2, "at": "q = (1/5, 1/13, 0)", "equivalent_wavevectors": 4, "frequency_cm-1": 59, "speed_km_per_s": 6.7, "lifetime_ps": 14, "percent_of_heat": 2.7}, {"branch": 2, "at": "q = (0, 1/13, 0)", "equivalent_wavevectors": 2, "frequency_cm-1": 51, "speed_km_per_s": 6.3, "lifetime_ps": 23, "percent_of_heat": 2.6}, {"branch": 2, "at": "q = (1/5, 0, 0)", "equivalent_wavevectors": 2, "frequency_cm-1": 31, "speed_km_per_s": 5.2, "lifetime_ps": 33, "percent_of_heat": 2.1}, {"branch": 2, "at": "q = (1/5, 0, 1/7)", "equivalent_wavevectors": 2, "frequency_cm-1": 54, "speed_km_per_s": 5.4, "lifetime_ps": 36, "percent_of_heat": 1.9}, {"branch": 2, "at": "q = (0, 1/13, 1/7)", "equivalent_wavevectors": 4, "frequency_cm-1": 53, "speed_km_per_s": 5.0, "lifetime_ps": 16, "percent_of_heat": 1.8}], "heat_capacity_weighted_anharmonic_linewidth_percent_of_frequency": 4.6, "cubic_forces_at_classical_thermal_displacements_percent_of_harmonic": 17, "four_phonon_percent_of_heat_carrying_phonons_scattering": 16, "tunnelling_percent_of_conductivity": 15}, "ground_state": {"method": "r²SCAN", "program": "dft", "energy_above_hull_meV_per_atom": 88, "magnetic_order": "none"}, "notes_on_the_results": {"notes": ["The conductivity would be 21% higher without four-phonon scattering, and 1% lower in the relaxation-time approximation.", "Our own correction for the longest sound waves, which phono3py's mesh samples poorly, gives 11% of the conductivity.", "The grains' walls are taken to scatter every phonon. The conductivity in grains includes 1.1 W/(m K) of tunnelling, which was calculated again with the walls' scattering added to the modes' widths. The values by axis within one grain include tunnelling.", "Tunnelling isn't calculated again for the mean values without four-phonon scattering and with one isotope of each element, but is held at 1.1 W/(m K).", "By the fitted force constants, the lowest optical mode at Γ is 174 cm⁻¹, with 58% of its kinetic energy on Al (35% on Al1 and 23% on Al2) and 42% on O (16% on O1 and 16% on O3); and the lowest mode of the waves that double the cell, at q = (0, 0, 1/2), is 60 cm⁻¹, moving the atoms mostly along a, with 50% of its kinetic energy on Al (32% on Al1 and 18% on Al2) and 50% on O (25% on O3 and 20% on O1). A mode can be low because its atoms are heavy, so these shares needn't show which atom is held most loosely.", "At 600 K its phonons are strongly damped. Heat then also shifts their frequencies, which is left out, and can change the value by a third or more.", "A separate calculation of its harmonic spectrum, by frozen waves, found no imaginary mode at its own wavevectors.", "The remaining notes are on the crystal's structure and ground state.", "The crystal lies 88 meV per atom above another structure of this formula, a measured one (COD 2300448) in space group R-3c."]}, "run_times": {"this_property": ["Drawing of randomly displaced supercells: 2 s on 4 vCPUs (Intel Xeon).", "r²SCAN single point, 134 runs: from 7 s (30 atoms, 2×2×2 k-mesh) to 27 s (50 atoms, 2×2×2 k-mesh) on 4 vCPUs (AMD EPYC), summing to 31 min.", "r²SCAN single point, 12 runs (50 atoms, 12 k-points): 7 to 9 s each on 16 vCPUs (AMD EPYC), summing to 94 s.", "r²SCAN DFPT permittivity and Born charges with their ground state (10 atoms, 108 k-points, further k-points of its own for the field's response): 9 s on 16 vCPUs (AMD EPYC).", "phono3py and FourPhonon, phonon Boltzmann transport with three-phonon scattering and randomly sampled four-phonon processes, after a fit of force constants to given forces (10 atoms, 910 three-phonon q-points): 3.5 min on 16 vCPUs (Intel Xeon).", "Together these used 3.5 vCPU-hours."]}}